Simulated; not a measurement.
{"formula": "La2Ir4CuAs3", "space_group": "P-4m2", "property": "Mössbauer parameters", "of": {"nucleus": "193Ir"}, "method": {"name": "r²SCAN", "program": "dft", "known_error": "These runs use's own PAW data, which differ from the ground state's."}, "notes": ["Spin–orbit coupling is left out, which can move the gradients at and beside Ir. In our tests it moved some heavy elements' by next to nothing, and Bi's in Bi₂Se₃ by over half."], "values": {"sites": {"Ir1": {"isomer_shift_mm_per_s": -1.18, "quadrupole_splitting_mm_per_s": -1.9, "Vzz_1e21_V_per_m2": -12.3, "asymmetry": 0, "Vzz_axis": "along c"}, "Ir2": {"isomer_shift_mm_per_s": -1.23, "quadrupole_splitting_mm_per_s": -1.53, "Vzz_1e21_V_per_m2": -9.91, "asymmetry": 0, "Vzz_axis": "along c"}, "Ir3": {"isomer_shift_mm_per_s": 0.39, "quadrupole_splitting_mm_per_s": 3.61, "Vzz_1e21_V_per_m2": 21.8, "asymmetry": 0.68, "Vzz_axis": "at right angles to c"}}, "mean_isomer_shift_mm_per_s": -0.41}, "structure": {"cell": {"a": 4.228, "c": 10.217}, "sites": [["La", "2g", 0, 0.5, 0.2592], ["Ir", "1a", 0, 0, 0], ["Ir", "1b", 0.5, 0.5, 0], ["Ir", "2g", 0, 0.5, 0.6277], ["Cu", "1c", 0.5, 0.5, 0.5], ["As", "1d", 0, 0, 0.5], ["As", "2g", 0, 0.5, 0.8628]], "relaxed_in": "r²SCAN", "starting_structure": "a calculated one from the Alexandria database"}, "ground_state": {"method": "r²SCAN", "program": "dft", "energy_above_hull_meV_per_atom": 18, "magnetic_order": "none"}, "notes_on_the_results": {"notes": ["The parameters are for atoms at rest. Velocities are for the γ ray of 73 keV. The splitting has the sign of eQVzz, for the ground level's tabulated quadrupole moment Q of +751 mb (Stone, IAEA, INDC(NDS)-0833, 2021). A site's number counts its element's sites in the structure's order.", "By Löwdin's projections in the DFT code, Ir1's d orbitals hold 8.09 electrons, and dxy + dx²−y² − (dxz + dyz)/2 − dz² is −0.21, with z along the axis of Vzz; Ir2's d orbitals hold 8.08 electrons, and dxy + dx²−y² − (dxz + dyz)/2 − dz² is −0.14, with z along the axis of Vzz; Ir3's d orbitals hold 8.19 electrons, and dxy + dx²−y² − (dxz + dyz)/2 − dz² is −0.11, with z along the axis of Vzz. These counts move charge from anions to cations, so they compare only between sites with like neighbours, and to about 0.03 electron. A positive imbalance makes Vzz more positive, but uneven p orbitals, which aren't counted, often outweigh it.", "The isomer shift is against Ir metal, from the density at the nucleus by a straight line that is fitted to the measured shifts of 7 sites. So few sites make the known error itself unsure, and five of them are complex ions, which we calculated in salts of our own choice."]}, "run_times": {"this_property": ["r²SCAN single point with electric field gradients (10 atoms, 2,250 k-points): 3.2 min on 4 vCPUs (Intel Xeon).", "r²SCAN single point with electric field gradients on a coarser k-mesh as a check (10 atoms, 1,024 k-points): 3.3 min on 4 vCPUs (Intel Xeon).", "r²SCAN single point (10 atoms, 486 k-points): 51 s on 4 vCPUs (AMD EPYC).", "Together these used 29 vCPU-minutes."]}}